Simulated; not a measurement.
{"formula": "Rb2LaNpS4", "space_group": "P2/m", "property": "band gap", "method": {"name": "HSE06, without phonons or spin–orbit coupling", "program": "dft", "known_error": "We have no test on such magnets, and in our tests on four magnetic dioxides of actinides HSE06 missed the measured gap by 0.3 eV on average."}, "notes": ["Whether the gap is direct is judged in the zone of the magnetic cell, which is twice as large as the crystal's primitive cell and folds its bands.", "Spin–orbit coupling, which is left out, splits a partly filled f shell, and may change this gap markedly.", "The remaining notes are on the crystal's structure and ground state.", "A partly filled 5f shell has several states in r²SCAN, and a calculation can end in one that is up to 0.1 eV per atom above the lowest, with another gap and another ranking of the magnetic orders.", "The ground state's moments on neptunium are the spins alone, without the orbital moments that spin–orbit coupling brings. The real moments on neptunium, and their order, may be quite different, or they may vanish.", "r²SCAN puts the filled 5f levels of neptunium too high and the empty ones too low, so the real gap may be much wider than r²SCAN's.", "r²SCAN+rVV10 can choose the wrong magnetic order, or give one to a crystal that really has none."], "caution": "The crystal's structure or ground state is in some doubt; see the notes after the results.", "structure": {"cell": {"a": 7.335, "b": 4.231, "c": 7.995, "beta": 107.72}, "sites": [["Rb", "1a", 0, 0, 0], ["Rb", "1e", 0.5, 0.5, 0], ["La", "1f", 0, 0.5, 0.5], ["Np", "1g", 0.5, 0, 0.5], ["S", "2m", 0.2392, 0, 0.7006], ["S", "2n", 0.2724, 0.5, 0.3015]], "relaxed_in": "r²SCAN+rVV10", "starting_structure": "a calculated one from the Alexandria database"}, "values": {"band_gap_eV": 1.71, "gap_type": "direct", "least_direct_gap_eV": 1.71, "band_gap_with_spin_orbit_eV": null}, "ground_state": {"method": "r²SCAN+rVV10", "program": "dft", "energy_above_hull_meV_per_atom": 1, "band_gap_eV": 0.93, "band_gap_with_spin_orbit_eV": 0.71, "magnetic_order": "antiferromagnetic", "kind_of_order_is_decided_in_this_method": false}, "notes_on_the_results": {"notes": ["HSE06 with spin–orbit coupling isn't set up here for magnets. The change that the coupling makes in r²SCAN+rVV10 would leave a gap of 1.49 eV, but what it does to this partly filled shell there needn't hold in HSE06.", "The remaining notes are on the crystal's structure and ground state.", "The magnetic order is undecided, since the lowest states are too close to rank with confidence.", "The gap depends on the order: in r²SCAN+rVV10 and on the same k-points, another state, with a net moment of 4.0 μB per formula unit, has a gap that is 0.11 eV narrower.", "A run with spin–orbit coupling can settle in several states, so it was started both afresh and from the saved density of a run without the coupling. The start from the density gives the values with the coupling, since it ended 166 meV per Np atom below the fresh start, which had a gap of 0.37 eV. These starts can't rule out a still lower state. Each run that read the density was on the DFT code, and its time includes a repeat of the run that saved it."]}, "run_times": {"this_property": ["HSE06 single point with band energies, 2 runs (16 atoms, 18 k-points, bands at 8 k-points, spin-polarised): 8.4 to 18 min each on 16 vCPUs.", "PBEsol+U single point, 3 runs (16 atoms, 6 k-points, spin-polarised): 20 s to 1.9 min each on 4 vCPUs (Intel Xeon), summing to 2.8 min.", "PBEsol+U search for the lowest filling of the orbitals (16 atoms, 6 k-points, spin-polarised, light settings): 3.2 min on 4 vCPUs (Intel Xeon).", "Together these used 7.5 vCPU-hours."]}}